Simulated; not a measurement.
{"formula": "Rh2TaSn", "space_group": "I4/mmm", "property": "a calculation that gave no result", "of": {"calculation": "magnetocrystalline anisotropy", "settings": {"functional": "r2SCAN", "self-consistent": false}}, "method": {"name": "magnetocrystalline anisotropy, for the crystal as relaxed in r²SCAN", "program": "dft"}, "caution": "The crystal's structure or ground state is in some doubt; see the notes after the results.", "structure": {"cell": {"a": 4.117, "c": 7.584}, "sites": [["Rh", "4d", 0, 0.5, 0.25], ["Ta", "2a", 0, 0, 0], ["Sn", "2b", 0, 0, 0.5]], "relaxed_in": "r²SCAN", "starting_structure": "a calculated one from the Alexandria database"}, "ground_state": {"method": "r²SCAN", "program": "dft", "energy_above_hull_meV_per_atom": 80, "magnetic_order": "ferromagnetic", "kind_of_order_is_decided_in_this_method": false}, "notes_on_the_results": {"notes": ["The anisotropy is not settled, since the spins' response to spin–orbit coupling could not be solved.", "The remaining notes are on the crystal's structure and ground state.", "The magnetic order is undecided, since the lowest states are too close to rank with confidence. DFT often gives a metal weak moments that the real one lacks, so this one's may not be real."]}, "run_times": {"this_calculation": ["r²SCAN single point with force-theorem magnetic anisotropy, stopped by an error (4 atoms, 600 k-points, spin-polarised): 13 s on 16 vCPUs (AMD EPYC)."]}}